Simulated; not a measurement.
{"formula": "MoRu3", "space_group": "P6_3/mmc", "property": "surface energy and work function", "of": {"face": "(0 0 0 1)", "termination": "MoRu3, with MoRu3 at 2.16 Å beneath it as cut"}, "method": {"name": "r²SCAN on a slab", "program": "dft", "known_error": "In our r²SCAN tests, work functions were 0.2 eV too low on average and up to 0.7 (37 faces of 16 crystals), and five elements' mean surface energies within 21% of measurement; compounds' are untested."}, "notes": ["The surface stress is rough: in our test on one face of a metal, it went from 0.8 to 1.9 N/m with the mesh and the thickness.", "The cut breaks 23.2 Mo–Ru (2.68 Å) and 23.2 Ru–Ru (2.68 Å) bonds per nm², for the two new faces together.", "The slab is bare and stoichiometric. A learned potential (PET-OMat) chose its cut and starting positions, from which r²SCAN relaxed it. A reconstruction may have been missed, and no other thickness was tried."], "structure": {"cell": {"a": 5.462, "c": 4.325}, "sites": [["Mo", "2c", "1/3", "2/3", 0.25], ["Ru", "6h", 0.8333, 0.6666, 0.25]], "relaxed_in": "r²SCAN", "starting_structure": "a calculated one from the Materials Project", "slab": {"atoms": 24, "thickness_A": 13.0, "surface_cell": {"a": 5.46, "b": 5.46, "gamma": 120.0}}}, "values": {"surface_energy_J_per_m2": 2.54, "work_function_eV": 4.61, "tensile_surface_stress_averaged_over_directions_N_per_m": 2.7, "outer_atoms_move_out_from_slab_middle_A": {"Mo": -0.14, "Ru": -0.06}}, "ground_state": {"method": "r²SCAN", "program": "dft", "energy_above_hull_meV_per_atom": 0, "magnetic_order": "none"}, "run_times": {"this_property": ["The learned potential PET-OMat, first guess at the structure, which DFT may not use (8 atoms): 7 s on 4 vCPUs (Intel Xeon).", "The learned potential PET-OMat, screening and relaxations of candidate slabs, 3 runs (at most 112 atoms): from 26 s (1 face) to 71 s (12 faces) on 16 vCPUs (Intel Xeon), summing to 2.1 min.", "r²SCAN relaxation in a fixed cell, 2 runs (24 atoms, cell with vacuum): 53 s (63 k-points, 5 steps) and 2.7 min (49 k-points, 7 steps) on 4 vCPUs.", "r²SCAN relaxation in a fixed cell, 2 runs (32 atoms, 49 k-points, cell with vacuum): 40 s (6 steps) and 48 s (7 steps) on 16 vCPUs (AMD EPYC).", "r²SCAN single point, 5 runs: from 7 s (8 atoms, 1,500 k-points) to 2.1 min (24 atoms, 130 k-points, cell with vacuum) on 4 vCPUs, summing to 4.3 min.", "r²SCAN single point, 2 runs (32 atoms, 100 k-points, cell with vacuum): 35 to 49 s each on 16 vCPUs (AMD EPYC).", "Together these used 1.9 vCPU-hours.", "These runs were for 4 cuts of its faces together."]}}